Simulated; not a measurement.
{"formula": "Na3Tl3CoBr8", "space_group": "R-3m", "property": "Bader charges", "method": {"name": "r²SCAN+U+rVV10 (U = 2.3 eV on Co), with Bader's analysis of the density", "program": "our DFT code", "known_error": "In our tests on over 100 crystals, our DFT code's and VASP's mean charges of an element differed by 0.01 e in the median, and by about 0.3 e at most, in perchlorates, where our DFT code's match a calculation with all the electrons."}, "notes": ["Sites are numbered by element in the order of the structure's list, and are given only where an element's atoms differ by 0.05 e or more.", "A Bader charge is not an oxidation state: in a salt it's usually smaller, and in an alloy it also counts how the atoms share the space.", "Our own script averages the atoms' charges, and gives any maximum of the density on a bond between two like atoms of a non-metal or metalloid to those atoms.", "The values leave out spin–orbit coupling.", "The remaining notes are on the crystal's structure and ground state.", "In our tests on five chlorides and bromides, the gap in r²SCAN with a U was up to 1.5 eV too narrow.", "r²SCAN+U+rVV10 can choose the wrong magnetic order, or give one to a crystal that really has none."], "structure": {"cell": {"a": 8.406, "c": 22.946}, "sites": [["Na", "9d", 0.5, 0, 0.5], ["Tl", "9e", 0.5, 0, 0], ["Co", "3b", 0, 0, 0.5], ["Br", "6c", 0, 0, 0.2377], ["Br", "18h", 0.1507, 0.8493, 0.565]], "relaxed_in": "r²SCAN+U+rVV10 (U = 2.3 eV on Co)", "starting_structure": "a calculated one from the Alexandria database"}, "values": {"mean_charges_e": {"Na": 0.87, "Tl": 0.67, "Co": 1.16, "Br": -0.73}, "charges_of_unlike_sites_e": {"Br1": -0.77, "Br2": -0.71}, "mean_basin_volumes_Å3": {"Na": 9.6, "Tl": 32.3, "Co": 12.1, "Br": 38.4}}, "ground_state": {"method": "r²SCAN+U+rVV10", "program": "our DFT code", "energy_above_hull_meV_per_atom": 45, "magnetic_order": "antiferromagnetic"}, "notes_on_the_results": {"notes": ["The basins leave out 5% of the cell, where the density is under 0.001 electrons per bohr³.", "The remaining notes are on the crystal's structure and ground state.", "The spins lie 8.4 Å or more apart and hardly couple, so they would be paramagnetic at all but the lowest temperatures."]}, "run_times": {"this_property": ["Our DFT code, r²SCAN+U+rVV10 single point with Bader charges (30 atoms, 54 k-points, spin-polarised): 2.7 min on 16 vCPUs (Intel Xeon)."]}}